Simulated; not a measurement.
{"material": "amorphous Si₇₆K₂₄ oxide", "family": "silicate glasses and oxynitrides", "design": {"base": "Si", "second": "K", "second_percent": 24, "third": null, "third_percent": 0, "fourth": null, "fourth_percent": 0, "nitrogen": 0}, "nominal_atomic_percent": {"K": 9.09, "O": 62.12, "Si": 28.79}, "method": "One cell of this glass, which learned potentials quenched from the melt and DFT then relaxed. One cell's values scatter about the glass's. Springs kept the hot anions from pairing. So fast a quench leaves more disorder than a real glass has, and the composition may really crystallise or unmix. VASP then calculated the cells in r²SCAN+rVV10 at one k-point, without spin. A cell counts as relaxed if no force is over 0.15 eV/Å. A learned potential proposes how the ions follow a strain or a field, and directions in which it slides are pinned. That can leave one cell's modulus a fifth too high. The moduli are Voigt's averages, an upper bound. Neighbours are counted within 1.32 times the cation's usual distance to its three nearest anions, and their means are over the cations. The mean bond length averages each kind of bond's median. The formation energy is from the elements' crystals and molecules, whose runs had their own cutoff and k-meshes, with no correction. The electrons' responses are plain r²SCAN's. The spectrum is of independent electrons on a finer mesh, with the empty bands raised by HSE06's shift. Tauc's line is fitted where α is 30,000 to 200,000 per cm, and no gap is given where it ends well below the cells' lowest transitions. The index is at 633 nm, from ε∞ in a finite field, with that spectrum's dispersion.", "check_against_measurements": {"summary": "Against measurements on dense films and bulk glasses of oxides and oxynitrides, this method's mean error, and its root-mean-square error in a change, were: density 1% low and 5% (45 cases); Young's modulus 18% low and 21% (29 cases); index 1% high and 3% (34 cases); dielectric constant κ 3% low and 37% (76 cases); Tauc gap 13% low and 23% (31 cases, and 1 with no value). Over amorphous materials of all sorts, they were 1% high and 2% for 50 bond lengths, and 1% high and 13% for 53 coordination numbers. No formation energy or thermal conductivity was compared.", "properties": {"density": {"bar": "met", "least_change_taken_as_resolved": "12%"}, "Young's modulus": {"bar": "missed, with an error in a change of 21% (23% among films), against a bar of 11% and 64% for predicting no change", "least_change_taken_as_resolved": "26%"}, "refractive index": {"bar": "missed, with an error in a change of 4.1% among films, against a bar of 3.5% and 19% for predicting no change", "least_change_taken_as_resolved": "7%"}, "dielectric constant κ": {"bar": "missed, with an error in a change of 37% (45% among films), against a bar of 15% and 90% for predicting no change", "least_change_taken_as_resolved": "57%"}, "Tauc gap": {"bar": "missed, with an error in a change of 23%, against a bar of 9% and 39% for predicting no change", "least_change_taken_as_resolved": "26%"}, "mean bond length": {"bar": "missed, with an error in a change of 2.7% among films, against a bar of 2% and 22% for predicting no change", "least_change_taken_as_resolved": "4%"}, "mean coordination number": {"bar": "missed, with an error in a change of 13% (15% among films), against a bar of 10% and 69% for predicting no change", "least_change_taken_as_resolved": "17%"}}}, "atoms_in_the_cell": {"K": 10, "O": 63, "Si": 29}, "density_g_per_cm3": 2.208, "youngs_modulus_gpa": 37.686, "mean_coordination": 4.744, "mean_bond_length_angstrom": 2.098, "formation_energy_ev_per_atom": -2.845, "static_dielectric_constant": 4.832, "refractive_index": 1.46, "tauc_gap_ev": 6.328, "bulk_modulus_gpa": 21.315, "shear_modulus_gpa": 15.633, "electronic_dielectric_constant": 2.106, "hse06_gap_between_levels_at_gamma_ev": 5.377, "failures": [], "structure_from_the_learned_potential": {"cubic_cell_side_angstrom": 11.881, "positions_angstrom": {"K": [[4.907, 8.472, 2.591], [8.583, 2.345, 5.129], [9.842, 2.432, 9.144], [9.964, 9.729, 10.626], [4.972, 7.993, 7.665], [8.896, 9.927, 7.027], [0.174, 4.694, 3.767], [0.434, 0.421, 5.122], [4.302, 11.046, 9.187], [4.45, 2.052, 2.895]], "O": [[4.059, 3.625, 10.132], [10.09, 7.91, 5.65], [8.307, 5.351, 1.319], [6.775, 7.489, 10.111], [10.536, 4.382, 11.363], [3.263, 5.85, 0.59], [2.463, 4.384, 2.745], [5.026, 2.241, 8.03], [9.461, 6.664, 3.201], [6.002, 4.782, 8.84], [2.703, 2.079, 6.738], [10.127, 9.268, 3.346], [6.166, 10.323, 7.178], [6.666, 4.089, 2.975], [4.827, 5.409, 4.219], [4.994, 5.34, 6.778], [7.09, 2.197, 9.77], [8.788, 8.182, 1.432], [7.204, 3.01, 0.535], [1.203, 6.457, 8.849], [0.261, 2.33, 11.158], [4.783, 0.498, 6.142], [8.806, 5.858, 10.047], [7.13, 0.93, 7.368], [7.566, 9.863, 3.156], [0.551, 1.471, 8.69], [11.259, 6.895, 10.689], [11.817, 6.005, 6.59], [10.241, 11.699, 8.62], [0.013, 7.349, 4.259], [2.647, 4.543, 5.702], [1.312, 4.064, 7.838], [10.542, 1.28, 3.558], [7.117, 5.034, 5.515], [2.836, 9.273, 8.144], [6.692, 7.245, 1.032], [0.707, 8.548, 6.617], [0.402, 8.887, 9.248], [2.684, 1.421, 10.523], [3.273, 3.097, 0.665], [9.664, 1.307, 0.975], [1.941, 7.671, 11.054], [5.717, 5.411, 11.312], [7.466, 6.374, 7.716], [7.368, 3.49, 7.395], [0.452, 2.917, 5.579], [7.546, 0.503, 2.496], [0.567, 11.632, 10.303], [9.003, 8.232, 8.848], [11.402, 3.072, 1.675], [7.085, 11.724, 5.003], [5.135, 1.604, 11.448], [6.993, 6.682, 3.358], [1.128, 4.596, 0.335], [8.983, 3.17, 2.585], [9.114, 10.692, 1.19], [4.606, 7.855, 11.564], [4.765, 3.059, 5.473], [3.777, 6.158, 9.813], [10.951, 4.962, 8.875], [5.21, 11.159, 3.102], [7.494, 0.487, 11.714], [0.744, 10.901, 7.646]], "Si": [[8.436, 0.287, 1.154], [6.268, 11.692, 6.439], [1.69, 3.356, 6.408], [11.669, 7.462, 5.906], [10.363, 5.587, 10.275], [8.052, 6.809, 2.048], [3.771, 2.458, 11.165], [6.618, 5.038, 7.229], [4.293, 1.961, 6.596], [8.049, 7.033, 9.125], [1.089, 1.311, 10.24], [11.768, 3.604, 0.206], [10.22, 2.121, 2.297], [11.794, 11.788, 8.73], [2.538, 4.513, 1.208], [8.9, 9.523, 2.296], [6.65, 2.268, 8.186], [4.239, 4.641, 5.524], [6.738, 1.88, 11.337], [4.914, 4.978, 9.952], [6.724, 11.272, 3.446], [1.303, 9.373, 7.918], [6.467, 5.329, 4.067], [3.339, 6.876, 11.225], [0.732, 7.493, 9.992], [7.788, 3.906, 1.79], [10.295, 7.766, 3.988], [6.057, 7.008, 11.49], [0.394, 5.352, 8.01]]}}, "structure_relaxed_by_dft": {"cubic_cell_side_angstrom": 11.852, "positions_angstrom": {"K": [[4.904, 8.541, 2.554], [8.511, 2.377, 5.084], [9.793, 2.444, 9.128], [9.914, 9.687, 10.637], [4.945, 7.958, 7.655], [8.882, 9.896, 7.037], [0.225, 4.693, 3.747], [0.417, 0.413, 5.115], [4.275, 11.07, 9.109], [4.442, 2.064, 2.85]], "O": [[4.093, 3.617, 10.097], [10.014, 7.843, 5.66], [8.272, 5.361, 1.271], [6.776, 7.504, 10.045], [10.493, 4.361, 11.404], [3.306, 5.807, 0.601], [2.525, 4.308, 2.758], [5.003, 2.236, 7.991], [9.424, 6.642, 3.186], [6.013, 4.779, 8.804], [2.681, 2.053, 6.704], [10.096, 9.243, 3.372], [6.158, 10.273, 7.142], [6.65, 4.092, 2.943], [4.806, 5.413, 4.201], [4.985, 5.314, 6.753], [7.071, 2.192, 9.73], [8.822, 8.173, 1.406], [7.187, 2.998, 0.515], [1.185, 6.422, 8.871], [0.309, 2.364, 11.127], [4.769, 0.478, 6.112], [8.758, 5.816, 10.043], [7.107, 0.92, 7.336], [7.534, 9.849, 3.108], [0.502, 1.47, 8.657], [11.215, 6.862, 10.72], [11.753, 5.95, 6.615], [10.152, 11.673, 8.67], [11.849, 7.318, 4.287], [2.631, 4.528, 5.706], [1.311, 4.028, 7.846], [10.47, 1.25, 3.553], [7.103, 5.038, 5.476], [2.805, 9.265, 8.118], [6.705, 7.301, 0.998], [0.648, 8.499, 6.653], [0.394, 8.86, 9.281], [2.692, 1.412, 10.427], [3.236, 3.061, 0.625], [9.658, 1.332, 0.943], [1.931, 7.621, 11.076], [5.737, 5.426, 11.274], [7.477, 6.36, 7.676], [7.353, 3.48, 7.352], [0.421, 2.917, 5.571], [7.549, 0.525, 2.474], [0.552, 11.619, 10.297], [9.072, 8.162, 8.827], [11.428, 3.03, 1.706], [7.084, 11.698, 4.973], [5.125, 1.571, 11.402], [6.964, 6.688, 3.316], [1.128, 4.623, 0.389], [8.982, 3.194, 2.546], [9.141, 10.685, 1.201], [4.601, 7.848, 11.516], [4.749, 3.041, 5.434], [3.772, 6.14, 9.785], [10.92, 4.916, 8.914], [5.195, 11.189, 3.075], [7.492, 0.469, 11.667], [0.669, 10.86, 7.65]], "Si": [[8.442, 0.298, 1.135], [6.259, 11.647, 6.405], [1.669, 3.338, 6.399], [11.594, 7.407, 5.936], [10.314, 5.556, 10.303], [8.041, 6.815, 2.016], [3.769, 2.437, 11.104], [6.617, 5.032, 7.187], [4.273, 1.942, 6.556], [8.06, 7.004, 9.088], [1.086, 1.322, 10.194], [11.759, 3.602, 0.24], [10.201, 2.116, 2.293], [11.71, 11.757, 8.739], [2.562, 4.482, 1.22], [8.896, 9.507, 2.29], [6.628, 2.262, 8.147], [4.22, 4.625, 5.497], [6.727, 1.86, 11.295], [4.93, 4.979, 9.919], [6.715, 11.27, 3.415], [1.261, 9.345, 7.929], [6.442, 5.336, 4.031], [3.344, 6.844, 11.212], [0.717, 7.458, 10.016], [7.772, 3.913, 1.755], [10.249, 7.733, 4.002], [6.065, 7.029, 11.435], [0.381, 5.308, 8.035]]}}, "run_times": ["melt and quench on the learned potential PET-MAD-S 1.6 (with VASP's single points, to correct its pressure), 6 runs (96 to 102 atoms): 3,376 to 11,395 s each on 4 vCPUs (AMD EPYC, Intel Xeon).", "r²SCAN+rVV10 relaxation in VASP, 6 runs (96 to 102 atoms): 307 to 1,475 s each on 16 vCPUs (AMD EPYC, Intel Xeon).", "r²SCAN response to a field in VASP, 4 runs (99 to 102 atoms): 767 to 1,479 s each on 16 vCPUs (AMD EPYC, Intel Xeon).", "r²SCAN+rVV10 force constants in VASP, 4 runs (99 to 102 atoms): 575 to 967 s each on 16 vCPUs (AMD EPYC, Intel Xeon).", "r²SCAN+rVV10 elastic constants in VASP, 6 runs (96 to 102 atoms): 670 to 1,703 s each on 16 vCPUs (AMD EPYC, Intel Xeon).", "HSE06 levels in VASP, 4 runs (99 to 102 atoms): 154 to 232 s each on 16 vCPUs (AMD EPYC, Intel Xeon).", "r²SCAN optical spectrum in VASP, 4 runs (99 to 102 atoms): 575 to 959 s each on 16 vCPUs (AMD EPYC, Intel Xeon).", "r²SCAN response to a field in VASP (again, by damped steps, as the Born charges had missed their sum rule), 2 runs (99 to 102 atoms): 2,000 to 2,316 s each on 16 vCPUs (AMD EPYC, Intel Xeon)."]}